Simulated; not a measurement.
{"formula": "AgMgInF6", "space_group": "P4_2nm", "property": "point defect", "of": {"defect": "Mg vacancy"}, "method": {"name": "r²SCAN supercell at one k-point, searched from several starting structures in PBEsol, corrected for its size, and set against HSE06's band edges", "program": "VASP 6.6.1, with our DFT code for the band edges and the permittivity, and pydefect 0.10.1 for the correction"}, "notes": ["Charges from +2 to −2 were calculated, in a supercell of 72 atoms whose images lie 10.1 Å apart. There, at one mean-value k-point, away from Γ, VASP relaxed 27 defect structures with PBEsol, and then, with r²SCAN, the best at each charge that the defect held. A relaxation stops, often at its first step in the second functional, once it is predicted to gain under 4 meV more in the first or 8 meV in the second, and that gain is counted. One that runs out of steps may have up to 50 meV left. The size correction (after Kumagai and Oba) uses a static permittivity of 5.4 to 6.4 by axis.", "The remaining notes are on the crystal's structure and ground state.", "r²SCAN puts Cu's and Ag's filled d levels too high, so such a compound's gap is typically 1 to 2 eV too narrow, and can close."], "caution": "Some of these results are doubtful; see the notes after them.", "values": {"stable_charges": null, "transition_levels": null, "formation_energy_with_fermi_level_at_valence_band_top_eV": null, "formation_energy_with_fermi_level_in_mid_gap_eV": null}, "structure": {"cell": {"a": 5.036, "c": 9.84}, "sites": [["Ag", "2a", 0, 0, 0], ["Mg", "2a", 0, 0, 0.3309], ["In", "2a", 0, 0, 0.6697], ["F", "4c", 0.1721, 0.1721, 0.4954], ["F", "4c", 0.2102, 0.2102, 0.1954], ["F", "4c", 0.2222, 0.2222, 0.8083]], "relaxed_in": "r²SCAN", "starting_structure": "a calculated one from the Alexandria database"}, "ground_state": {"method": "r²SCAN", "program": "our DFT code", "energy_above_hull_meV_per_atom": 39, "magnetic_order": "none"}, "notes_on_the_results": {"notes": ["The band edges are HSE06's, by our DFT code, 3.6 eV apart. Aligned by the mean electrostatic potential, HSE06's valence-band top lies 1.09 eV below r²SCAN's, and its conduction-band bottom 0.49 eV above r²SCAN's, whose gap is 2.03 eV with the supercell's settings. Unless it is said below, a deep level stays put while those edges move, so its depth changes by that edge's shift.", "The defect's levels aren't settled, since at a charge of +2 a run didn't finish or didn't settle.", "The study goes on without counting those runs of the defect, so none of the numbers below is settled. That leaves no calculated state at a charge of +2, though one there may be stable. It may lie far lower, so any formation energy below may be far too high, and any charge beyond those that were calculated is a guess. As the Fermi level rises through the gap, the defect's charge goes from 0 to −1, then −2. (0/−1) isn't settled: at a charge of 0, a further hole may well be held like the one before it, but this method can't show by how much. (−1/−2) lies 2.90 eV above the valence-band top and 0.71 eV below the conduction-band bottom: its hole traps itself on a single Ag (one with 4 F neighbours). That comes from the closed shell's own orbital, counted from the band edge, which avoids the self-interaction that spreads such a carrier. This level moves with that edge, so HSE06's shift is no part of its depth. It isn't known whether the defect can turn positive.", "At a charge of −2, its 6 nearest F (at first 1.99 to 2.03 Å away) move by 0.1 to 0.3 Å outwards. At a charge of −1 the defect has the trapped hole. 81% of its orbital is on one Ag. The Ag's 4 bonds to F, of 2.26 to 2.36 Å, change by between −0.16 and +0.01 Å.", "Formation energy, not settled: −0.36 eV with the Fermi level in mid-gap (1.19 eV or less at the valence-band top and −2.88 eV at the conduction-band bottom), under the conditions of growth that favour the defect most, with a chemical potential, counted from the element at 0 K, of −8.39 eV for Mg, in equilibrium with solid InF₃ from the Materials Project, solid MgF₂ from the Materials Project, solid Ag₂InF₅ from Alexandria and solid AgF₂ from the Materials Project. Under the conditions that favour it least, it costs 1.50 eV more. Where the energy is below zero, the defect would form until it had moved the Fermi level. These energies put the crystal 39 meV per atom above its competing phases of other formulas, so it is taken as level with them, which narrows the chemical potentials' range or fixes them.", "At a charge of −1 the defect can capture an electron from the conduction-band bottom, which frees 0.71 eV. Its luminescence isn't settled, since its levels aren't, so these numbers are only for information. The atoms then move, by 3.8 amu^½ Å in mass-weighted distance, and give 1.16 eV to phonons, which is more than that, so it gives off no light. Of that relaxation, 0.41 eV is the correction for the cell's size, mostly for the ions' polarisation beyond it. The motion and its forces are only those within the cell. By the forces that set off that motion, the phonons' mean energy is 49 meV, and so the Huang–Rhys factor is 24. The two states' parabolas cross 0.04 eV up, which is the classical barrier to capture without light. Any error in HSE06's gap passes into these energies.", "At a charge of +2, +1 and 0 at least one starting structure didn't settle, or rearranged the whole cell, and is left out. At a charge of 0 or above, the vacancy's holes can bond the anions around it in many ways. So further starting structures brought those anions together, or moved one towards the empty site. The most promising new structures, if any, were also relaxed in r²SCAN, and count where it finds them clearly lower. A still lower one isn't ruled out.", "These further numbers aren't settled. A state at a charge of 0 isn't counted, since this method can't put a further, loosely held hole on the same footing as the trapped first one. If it is counted, then by r²SCAN's own states, at 0, −1 and −2, without the trapped one, (0/−1) lies 1.28 eV above the valence-band top."], "on_the_method": {"known_error": "This sort of defect wasn't checked systematically, but donors' levels deeper than 0.1 eV were 0.4 eV from measured ones on average, and anion vacancies' 0.6 eV; formation energies were 0.5 eV off for Schottky and Frenkel pairs, nearly all in halides, and a like calculation of neutral oxygen vacancies was 0.8 eV off."}}, "run_times": {"this_property": ["Our DFT code, r²SCAN single point (18 atoms, 75 k-points): 11 s on 4 vCPUs (AMD EPYC).", "Our DFT code, HSE06 single point with band energies (18 atoms, 75 k-points, bands at 1 k-point): 77 s on 16 vCPUs (AMD EPYC).", "Our DFT code, r²SCAN single point with band energies (18 atoms, 64 k-points, bands at 4 k-points): 13 s on 4 vCPUs (AMD EPYC).", "Our DFT code, r²SCAN DFPT Γ-point phonons, permittivity and Born charges with their ground state (18 atoms, 64 k-points, further k-points of its own for the field's response): 54 s on 16 vCPUs (AMD EPYC).", "pydefect, finite-size charge corrections, 21 runs: 2 to 3 s each on 4 vCPUs, summing to 52 s.", "Its runs, timed or not, include those on the perfect crystal, and any on an element, but not those behind its hull of competing phases."]}}